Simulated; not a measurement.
{"material": "amorphous SiO₂/largely crystalline HfO₂ with an oxide layer of 50% Dy and 50% Ti", "family": "dipole layers between amorphous silica and largely crystalline hafnia", "design": {"dopant": "Dy", "codopant": "Ti", "share": 50}, "added_cations_1e14_per_cm2": {"Dy": 3.63, "Ti": 3.63}, "method": "Learned potentials made this structure. NEP89 quenched the two films, and PET-MAD relaxed them, and then, with every mass set to 25 u, melted the middle of the stack at 5000 K, held it at 3200 K for 4.5 ps, cooled it to 1400 K in 9 ps and then to 100 K, and relaxed it. r²SCAN in our DFT code at 500 eV (PAW, Γ point, dipole correction) then relaxed it for up to 12 steps, towards 0.12 eV/Å. Atoms tagged 0 stayed where the potentials put them, and those tagged 2 moved as one body. The undoped stacks' and crystalline oxides' values were calculated beforehand in our DFT code, with the same PAW files. A threshold shift is the vacuum step of a blank, which is the same stack with a layer of HfO₂, less this stack's. The learned potential is poor for open 4f shells, so it melted Y in place of Dy, and only the DFT relaxation tells the two apart. There Dy is trivalent, with its 4f electrons held in the core, so their levels are left out of the gap.", "check_against_measurements": "This method missed its check: for six elements, differences between mean shifts were 0.32 V off, where 0.25 was allowed and predicting no change gives 0.44. That supports a large change's direction, and not its size. The other quantities are unchecked. Measured with Dy alone, in other stacks: about −0.25 V from a 1 nm cap, of which an unknown share reached the interface (Van Elshocht et al., Journal of Vacuum Science and Technology B 27, 209, 2009). Measured with Ti alone, in other stacks: about +0.25 V for 1 nm of its oxide (Maeng et al., Applied Physics Letters 96, 082905, 2010).", "limits": "There is no silicon channel, gate metal or fixed charge, and the layer was put at the interface by hand. The potentials have no explicit long-range electrostatics. PET-MAD's energies favour large dipoles more than r²SCAN's do, so it probably exaggerates differences between layers. The slab's free faces can set its gap. The melt's height is fixed by an assumed volume for each oxide, which the added thickness mostly repeats.", "note": "This is one small glass. Its step scatters from glass to glass by 0.6 to 1.2 V, depending on the layer, so only the mean of many is a prediction. A state's shares are as our DFT code divides it among the atoms, and another division would give other shares.", "caution": "Some of these results are doubtful; see the notes after them.", "zero_of_the_shifts": "The blank only adds HfO₂ to HfO₂, which should shift nothing, yet its vacuum step lies 0.26 ± 0.05 V from that of the stack with no layer, for an unknown cause. So the zero of these shifts is unsure by about that much, and those from the blank were mostly more negative than the measured ones. This layer's mean shift is negative from the blank and positive from the stack with no layer, so the calculation doesn't show which way it moves a threshold.", "threshold_shift_of_all_cells_V": {"mean": -0.219, "standard_error": 0.068, "cells": 127, "mean_from_the_stack_with_no_layer": 0.053}, "r2SCAN": {"vacuum_step_hafnia_less_silica_eV": -2.092, "slab_gap_eV": 1.626, "highest_filled_state_shares": {"Si": 0.06, "O": 0.93, "Hf": 0.0, "Ti": 0.0, "Dy": 0.0}, "lowest_empty_state_shares": {"Si": 0.0, "O": 0.2, "Hf": 0.04, "Ti": 0.75, "Dy": 0.01}, "threshold_shift_V": 0.117, "largest_force_left_eV_per_angstrom": 0.089, "dopants": {"Dy": {"effective_coordination_number": 4.69, "oxygen_bond_angstrom": 2.225, "share_of_its_oxygens_on_Si": 0.5, "share_of_its_oxygens_on_Hf": 0.6}, "Ti": {"effective_coordination_number": 4.93, "oxygen_bond_angstrom": 1.917, "share_of_its_oxygens_on_Si": 0.41, "share_of_its_oxygens_on_Hf": 0.41}}, "Si_O_Si_bridges": 40, "oxygens_on_one_Si": 16, "O_O_bonds": 0}, "structure_from_the_learned_potentials": {"cell_angstrom": [10.5, 10.5, 29.0], "elements": "Si Si O O O Si O Si Si O O Si O O Si O O O O O O Si O O Si Si Si Si O O O Si O O O O Si O Si O O O O O Si O O O Si O O Si O Si O O Si O O O Si O Si O O O O O Si O Si O O O O Hf O Hf O Hf O O Hf O Hf Hf O O Hf O O O Hf O Hf O Hf O O O Hf O Hf O Hf Hf O Hf O O O O O O O O O O O O Hf O O O O Hf Hf O O Hf O O O Hf Hf Hf O Hf O O Hf O O O Ti O Dy O O O O Ti Dy O Ti Ti O O Dy O O Dy O O O O", "tags": "0110110001000111101101101011110110011101111111001001001110100000110001002121111122221222211212122111112211122121112121212212121212222122211122111111111111111111111111", "positions_angstrom": [[5.265, 9.789, 6.138], [7.042, 6.102, 8.98], [6.262, 1.988, 13.136], [4.364, 3.748, 6.543], [7.374, 4.326, 12.637], [0.546, 8.769, 13.182], [2.082, 4.79, 7.193], [4.171, 7.804, 8.151], [0.012, 1.104, 6.865], [3.369, 0.342, 12.431], [4.382, 6.175, 7.87], [0.307, 8.926, 5.873], [2.952, 1.602, 7.348], [8.743, 2.035, 12.189], [8.934, 7.061, 10.906], [5.87, 6.102, 16.417], [5.487, 6.117, 13.452], [5.263, 8.869, 7.515], [10.403, 6.272, 10.732], [0.866, 1.317, 11.865], [6.665, 4.502, 8.663], [3.301, 9.59, 13.483], [1.772, 2.919, 9.059], [0.81, 10.486, 5.976], [10.301, 2.483, 12.309], [8.231, 9.89, 6.11], [0.807, 10.281, 16.596], [6.751, 5.194, 13.854], [10.422, 3.691, 11.236], [3.777, 8.134, 12.887], [0.596, 0.721, 8.363], [3.939, 6.579, 13.334], [9.676, 9.513, 13.612], [3.448, 6.298, 5.502], [4.139, 8.991, 5.212], [7.887, 5.972, 10.395], [2.466, 1.333, 11.538], [6.695, 2.733, 10.654], [2.056, 1.378, 8.681], [4.085, 9.937, 14.827], [9.348, 8.216, 9.721], [8.527, 7.567, 12.349], [5.969, 7.231, 9.165], [3.299, 5.51, 12.298], [0.362, 4.799, 10.218], [2.903, 2.909, 11.65], [1.498, 8.148, 5.082], [10.365, 4.466, 8.67], [7.294, 2.764, 12.143], [6.758, 9.815, 5.451], [2.825, 8.132, 7.293], [5.803, 3.49, 9.549], [8.307, 6.558, 7.962], [2.994, 7.885, 5.685], [3.478, 8.082, 9.599], [2.676, 0.729, 10.007], [3.213, 4.419, 11.107], [8.932, 0.849, 6.502], [0.947, 8.657, 11.644], [9.318, 9.075, 5.184], [3.603, 5.219, 6.763], [0.397, 2.699, 6.754], [4.455, 2.186, 7.149], [5.073, 0.924, 6.312], [4.557, 4.289, 10.239], [1.986, 5.118, 10.22], [5.297, 2.321, 8.548], [10.45, 8.149, 7.292], [1.056, 3.74, 7.863], [0.242, 7.334, 13.97], [9.045, 8.014, 8.121], [8.076, 9.159, 7.543], [2.124, 5.695, 23.858], [3.588, 10.029, 18.056], [9.119, 5.695, 23.855], [7.339, 0.613, 19.75], [5.639, 9.955, 20.222], [3.919, 6.099, 19.813], [9.326, 4.622, 20.106], [3.898, 0.719, 16.293], [9.112, 2.886, 23.914], [2.118, 0.445, 23.864], [0.37, 1.737, 23.492], [0.374, 0.483, 21.909], [8.897, 3.457, 18.548], [9.126, 9.574, 22.395], [9.124, 0.446, 23.866], [0.37, 3.21, 22.106], [3.871, 6.985, 23.49], [3.967, 2.128, 18.106], [5.523, 7.163, 19.918], [5.621, 8.135, 23.918], [7.231, 6.2, 19.813], [5.617, 0.445, 23.851], [2.184, 8.588, 18.564], [7.379, 0.478, 21.908], [2.122, 4.323, 22.387], [0.558, 10.107, 18.272], [2.194, 7.194, 20.141], [2.183, 9.825, 20.26], [5.638, 3.299, 18.767], [7.193, 4.726, 18.353], [9.117, 4.32, 22.389], [7.357, 5.731, 21.908], [0.36, 6.141, 19.919], [3.921, 0.625, 19.779], [9.119, 1.909, 19.949], [5.614, 4.325, 22.391], [2.124, 2.887, 23.915], [9.103, 7.141, 20.093], [2.121, 8.137, 23.916], [1.778, 1.037, 16.265], [9.191, 4.546, 16.738], [5.582, 1.904, 20.138], [7.376, 8.456, 22.106], [5.959, 0.751, 16.196], [5.616, 5.693, 23.869], [9.122, 9.902, 20.235], [3.859, 0.476, 21.903], [1.985, 4.748, 16.774], [5.622, 9.566, 22.387], [5.614, 2.885, 23.915], [4.093, 4.636, 18.281], [3.872, 8.452, 22.098], [0.539, 7.192, 18.203], [3.866, 1.736, 23.484], [2.22, 3.381, 18.318], [3.868, 3.199, 22.09], [5.591, 4.622, 20.317], [7.37, 6.984, 23.492], [0.374, 8.456, 22.096], [0.376, 5.732, 21.903], [7.364, 3.205, 22.096], [0.327, 0.883, 19.876], [0.374, 6.989, 23.486], [2.123, 9.573, 22.389], [3.876, 5.728, 21.906], [3.978, 5.783, 16.53], [0.152, 3.007, 13.775], [3.463, 7.128, 17.874], [7.367, 1.739, 23.486], [9.126, 8.135, 23.918], [2.097, 1.862, 19.812], [1.476, 8.804, 16.465], [6.091, 2.289, 14.905], [3.174, 6.411, 14.79], [10.094, 2.506, 15.683], [7.292, 2.216, 18.273], [1.937, 4.609, 19.921], [7.722, 10.147, 17.946], [8.015, 1.87, 15.394], [7.721, 0.137, 16.126], [0.772, 6.627, 15.951], [4.301, 2.422, 15.331], [8.731, 8.028, 14.21], [7.758, 5.996, 16.582], [9.198, 7.381, 16.146], [7.84, 6.159, 14.576], [1.469, 7.876, 9.826], [6.396, 4.091, 15.014], [7.565, 7.143, 18.027], [9.159, 8.531, 18.351], [1.749, 9.531, 13.937], [9.825, 0.21, 16.133], [0.268, 2.684, 18.013], [7.556, 9.205, 15.052]]}, "structure_after_r2SCAN": {"cell_angstrom": [10.5, 10.5, 29.0], "elements": "Si Si O O O Si O Si Si O O Si O O Si O O O O O O Si O O Si Si Si Si O O O Si O O O O Si O Si O O O O O Si O O O Si O O Si O Si O O Si O O O Si O Si O O O O O Si O Si O O O O Hf O Hf O Hf O O Hf O Hf Hf O O Hf O O O Hf O Hf O Hf O O O Hf O Hf O Hf Hf O Hf O O O O O O O O O O O O Hf O O O O Hf Hf O O Hf O O O Hf Hf Hf O Hf O O Hf O O O Ti O Dy O O O O Ti Dy O Ti Ti O O Dy O O Dy O O O O", "tags": "0110110001000111101101101011110110011101111111001001001110100000110001002121111122221222211212122111112211122121112121212212121212222122211122111111111111111111111111", "positions_angstrom": [[5.265, 9.789, 6.138], [7.04, 6.109, 8.986], [6.459, 1.954, 13.167], [4.364, 3.748, 6.543], [7.602, 4.266, 12.617], [0.802, 8.695, 13.134], [2.082, 4.79, 7.193], [4.171, 7.804, 8.151], [0.012, 1.104, 6.865], [3.535, 0.295, 12.364], [4.382, 6.175, 7.87], [0.307, 8.926, 5.873], [2.952, 1.602, 7.348], [8.865, 1.935, 12.126], [8.98, 7.026, 10.899], [6.249, 5.986, 16.469], [5.71, 5.983, 13.524], [5.263, 8.869, 7.515], [10.426, 6.215, 10.728], [0.986, 1.232, 11.888], [6.665, 4.502, 8.663], [3.554, 9.554, 13.429], [1.772, 2.922, 9.062], [0.81, 10.486, 5.976], [10.414, 2.4, 12.293], [8.231, 9.89, 6.11], [1.172, 10.227, 16.613], [7.033, 5.114, 13.87], [10.514, 3.617, 11.231], [4.077, 8.08, 12.913], [0.596, 0.721, 8.363], [4.182, 6.518, 13.361], [9.935, 9.43, 13.604], [3.448, 6.298, 5.502], [4.139, 8.991, 5.212], [7.878, 5.989, 10.413], [2.577, 1.291, 11.523], [6.764, 2.716, 10.65], [2.056, 1.378, 8.681], [4.351, 9.985, 14.75], [9.378, 8.187, 9.723], [8.686, 7.514, 12.381], [5.973, 7.231, 9.167], [3.459, 5.459, 12.369], [0.414, 4.753, 10.226], [2.968, 2.879, 11.682], [1.498, 8.148, 5.082], [10.365, 4.466, 8.67], [7.441, 2.713, 12.104], [6.758, 9.815, 5.451], [2.825, 8.132, 7.293], [5.842, 3.467, 9.551], [8.307, 6.558, 7.962], [2.994, 7.885, 5.685], [3.488, 8.075, 9.6], [2.736, 0.74, 9.98], [3.286, 4.396, 11.153], [8.932, 0.849, 6.502], [1.146, 8.594, 11.592], [9.318, 9.075, 5.184], [3.603, 5.219, 6.763], [0.397, 2.699, 6.754], [4.455, 2.186, 7.149], [5.073, 0.924, 6.312], [4.613, 4.258, 10.271], [2.041, 5.099, 10.293], [5.297, 2.321, 8.548], [10.45, 8.149, 7.292], [1.056, 3.74, 7.863], [0.512, 7.26, 13.928], [9.045, 8.014, 8.121], [8.076, 9.159, 7.543], [2.554, 5.679, 23.884], [3.99, 9.991, 18.068], [9.55, 5.679, 23.881], [7.757, 0.557, 19.772], [6.055, 9.92, 20.259], [4.352, 6.062, 19.834], [9.742, 4.602, 20.128], [4.23, 0.672, 16.294], [9.543, 2.869, 23.94], [2.549, 0.428, 23.89], [0.801, 1.72, 23.518], [0.805, 0.467, 21.935], [9.306, 3.388, 18.601], [9.557, 9.558, 22.421], [9.555, 0.43, 23.892], [0.8, 3.193, 22.132], [4.302, 6.968, 23.516], [4.355, 2.077, 18.15], [5.964, 7.108, 19.938], [6.052, 8.118, 23.944], [7.672, 6.141, 19.832], [6.048, 0.428, 23.877], [2.603, 8.548, 18.58], [7.81, 0.461, 21.934], [2.553, 4.306, 22.413], [0.983, 10.067, 18.293], [2.618, 7.167, 20.168], [2.605, 9.788, 20.282], [6.047, 3.241, 18.784], [7.612, 4.649, 18.398], [9.548, 4.304, 22.415], [7.788, 5.715, 21.934], [0.792, 6.126, 19.945], [4.327, 0.589, 19.796], [9.516, 1.877, 20.018], [6.045, 4.308, 22.417], [2.554, 2.871, 23.941], [9.537, 7.125, 20.105], [2.552, 8.121, 23.942], [2.112, 1.004, 16.267], [9.534, 4.386, 16.73], [5.995, 1.866, 20.16], [7.807, 8.439, 22.132], [6.277, 0.65, 16.236], [6.047, 5.676, 23.895], [9.557, 9.866, 20.245], [4.29, 0.459, 21.929], [2.365, 4.72, 16.845], [6.053, 9.55, 22.413], [6.045, 2.869, 23.941], [4.499, 4.587, 18.309], [4.303, 8.435, 22.124], [0.961, 7.147, 18.209], [4.297, 1.719, 23.51], [2.625, 3.339, 18.376], [4.299, 3.183, 22.116], [6.005, 4.574, 20.339], [7.801, 6.968, 23.518], [0.805, 8.439, 22.122], [0.807, 5.716, 21.929], [7.795, 3.189, 22.122], [0.733, 0.857, 19.891], [0.805, 6.972, 23.512], [2.554, 9.557, 22.415], [4.306, 5.712, 21.932], [4.346, 5.726, 16.563], [0.265, 2.928, 13.762], [3.885, 7.088, 17.902], [7.798, 1.722, 23.512], [9.557, 8.119, 23.944], [2.516, 1.829, 19.878], [1.868, 8.761, 16.467], [6.434, 2.211, 14.944], [3.455, 6.39, 14.849], [10.397, 2.411, 15.705], [7.71, 2.142, 18.298], [2.366, 4.578, 19.976], [8.092, 10.066, 17.995], [8.339, 1.73, 15.393], [8.031, 0.023, 16.167], [1.188, 6.603, 15.928], [4.66, 2.419, 15.442], [9.043, 7.922, 14.212], [8.142, 5.87, 16.589], [9.587, 7.236, 16.141], [8.132, 6.084, 14.576], [1.487, 7.807, 9.727], [6.806, 3.996, 15.051], [8.001, 7.045, 18.039], [9.568, 8.467, 18.328], [2.013, 9.429, 13.907], [10.169, 0.09, 16.179], [0.677, 2.613, 18.096], [7.882, 9.063, 15.157]]}, "notes_on_the_results": {"known_limit": "Where our DFT code holds a lanthanide's 4f shell in the core, it uses pslibrary's PAW files with an added f projector. That projector was set by agreement with VASP, so a repeat in VASP isn't wholly independent. "}, "run_times": ["melt and quench of 2 cells with the learned potential PET-MAD, 64 runs (166 atoms): 2,446 to 5,198 s each on 4 vCPUs (AMD EPYC, Intel Xeon).", "r²SCAN relaxation in our DFT code, 127 runs (166 atoms): 114 to 1,018 s each on 16 vCPUs (AMD EPYC, Intel Xeon).", "HSE06 single point in our DFT code, 4 runs (166 atoms): 541 to 1,932 s each on 16 vCPUs (AMD EPYC, Intel Xeon)."]}